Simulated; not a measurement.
{"formula": "Y3CrPt12", "space_group": "P4/mmm", "property": "magnetic ground state among collinear orders", "method": {"name": "r²SCAN", "program": "dft", "known_error": "On metals of V to Ni other than oxides and halides in our tests, it told rightly whether a magnet has a net moment or is an antiferromagnet in 82 of 96, made strong magnets' net moments 14% too large on average, and gave moments to 13 of 22 that have no magnetic order. Its competing phases and elements may have used any of our builds. Put on one zero, their energies agreed within 0.13 meV per atom in nine of ten, but about one magnetic run in fifty ended in another state."}, "notes": ["The moments are spins alone, and a site's is that within a sphere whose radius is about 0.4 of its atom's shortest bond.", "A label such as Pt2 counts that element's sites, in the structure's order.", "The values with spin–orbit coupling rest on a further run, with no atom moved and the spins started along c. All the others leave it out.", "r²SCAN puts the magnetic metals Cr, Fe and Co too low in energy beside many of their compounds, so one that has been made can seem unstable, most of all where that element is among its competing phases.", "Plain r²SCAN's moments in the antiferromagnetic metals that we tested were about right where the measured ones are large, but 1 to 2 μB too high where those are about 2 μB or less. Plain r²SCAN also gives moments, small or large, to many metals that have no magnetic order."], "caution": "Some of these results are doubtful; see the notes after them.", "values": {"magnetic_order": "antiferromagnetic", "kind_of_order_is_decided_in_this_method": true, "net_moment_μB_per_formula_unit": 0.0, "site_moments_μB": {"Cr": [3.2, -3.2], "Pt2": [0.03, -0.03]}, "with_spin_orbit": {"sizes_of_spin_moments_μB": {"Cr": 3.19}}, "without_it_on_the_same_k_points": {"sizes_of_spin_moments_μB": {"Cr": 3.2}}, "list_of_orders": [{"order": "the ground state's order (spins opposed in half of the Cr–Cr pairs at 4.05 Å, half at 5.72 Å and none at 16.23 Å)", "energy_meV_per_magnetic_atom": -18.0}, {"order": "parallel spins", "energy_meV_per_magnetic_atom": 0}, {"order": "spins opposed in none of the Cr–Cr pairs at 4.05 Å, none at 5.72 Å and all at 16.23 Å", "energy_meV_per_magnetic_atom": 4.4}, {"order": "spins opposed in half of the Cr–Cr pairs at 4.05 Å, all at 5.72 Å and none at 16.23 Å", "energy_meV_per_magnetic_atom": 4.4}, {"order": "spins opposed in all of the Cr–Cr pairs at 4.05 Å, none at 5.72 Å and none at 16.23 Å", "energy_meV_per_magnetic_atom": 49}]}, "structure": {"cell": {"a": 4.053, "c": 16.193}, "sites": [["Y", "1a", 0, 0, 0], ["Y", "2g", 0, 0, 0.255], ["Cr", "1b", 0, 0, 0.5], ["Pt", "1c", 0.5, 0.5, 0], ["Pt", "1d", 0.5, 0.5, 0.5], ["Pt", "2h", 0.5, 0.5, 0.257], ["Pt", "4i", 0, 0.5, 0.128], ["Pt", "4i", 0, 0.5, 0.3857]], "relaxed_in": "r²SCAN", "starting_structure": "a calculated one from the Alexandria database"}, "ground_state": {"method": "r²SCAN", "program": "dft", "energy_above_hull_meV_per_atom": 22}, "notes_on_the_results": {"notes": ["By their coarse meshes of k-points, the list's energies can be several meV off.", "Spins are opposed in half of the Cr–Cr pairs at 4.05 Å and in half at 5.73 Å. The spins form (110) layers 2.9 Å apart, two up and two down.", "This is the lowest state found from seven collinear starts. The list's distances and energies, per Cr, are from rougher runs with fewer k-points, on the structure relaxed from parallel spins. With the two compared states relaxed and with the full k-points, this state lies 24 meV per Cr below parallel spins. The list leaves out further states, from +5.1 up.", "By our own fit to the orders' energies, the couplings compete. So a non-collinear order, which this search leaves out, is likely to be lower."]}}